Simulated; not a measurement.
{"formula": "NiPd7Pt4", "space_group": "P-3m1", "property": "electric field gradients and quadrupole couplings", "method": {"name": "r²SCAN", "program": "dft", "known_error": "In our tests on 74 crystals, none a known magnet or with a U, 83 quadrupole couplings lay typically 10% from the measured ones, but small ones can be far off, and in four salts with nearly degenerate d orbitals Fe's Mössbauer splittings were mostly 1.6 to 3 times too large."}, "notes": ["Spin–orbit coupling is left out, which can move the gradients at and beside Pt. In our tests it moved some heavy elements' by next to nothing, and Bi's in Bi₂Se₃ by over half.", "The gradients are those of the magnetic state, whose order, uneven filling of the orbitals or slight distortion can give a site a gradient or an asymmetry that the structure's symmetry forbids.", "The remaining notes are on the crystal's structure and ground state.", "r²SCAN can give a metal moments that are too large, or that the real one lacks, and can choose the wrong order."], "caution": "Some of these results are doubtful; see the notes after them.", "structure": {"cell": {"a": 2.75, "c": 27.067}, "sites": [["Ni", "1a", 0, 0, 0], ["Pd", "1b", 0, 0, 0.5], ["Pd", "2c", 0, 0, 0.2468], ["Pd", "2d", "1/3", "2/3", 0.0747], ["Pd", "2d", "1/3", "2/3", 0.3303], ["Pt", "2d", "1/3", "2/3", 0.5848], ["Pt", "2d", "1/3", "2/3", 0.8388]], "relaxed_in": "r²SCAN", "starting_structure": "a calculated one from the Alexandria database"}, "values": {"sites": null}, "ground_state": {"method": "r²SCAN", "program": "dft", "energy_above_hull_meV_per_atom": 30, "magnetic_order": "ferrimagnetic", "kind_of_order_is_decided_in_this_method": false}, "notes_on_the_results": {"notes": ["The gradients are for atoms at rest. Vzz is the tensor's principal value of largest size, in 10²¹ V/m², and η its asymmetry. A site's number counts its element's sites in the structure's order. None is given as a value, since a gradient at Pt didn't settle.", "The gradient at Pt1 didn't settle, since its Vzz of about +0.80 changes by 1.54 on a coarser mesh of k-points.", "At Pt2, Vzz = −3.02 along c and η = 0. A coarser mesh of k-points changes it by 10%.", "By Löwdin's projections, Pt2's d orbitals hold 8.97 electrons, and dxy + dx²−y² − (dxz + dyz)/2 − dz² is −0.21, with z along the axis of Vzz. These counts move charge from anions to cations, so they compare only between sites with like neighbours, and to about 0.03 electron. A positive imbalance makes Vzz more positive, but uneven p orbitals, which aren't counted, often outweigh it.", "Vzz at other sites: Ni −0.86, Pd1 −0.59, Pd2 −0.85, Pd3 +4.00, Pd4 −0.50. Vzz at Pd4 is unsure, since it changes much with the k-points.", "At another element's site that isn't called unsure, a coarser mesh of k-points may change the gradient by up to a quarter, or by 0.04 × 10²¹ V/m² where it is small.", "The remaining notes are on the crystal's structure and ground state.", "The magnetic order is undecided, since the lowest states are too close to rank with confidence."]}, "run_times": {"this_property": ["r²SCAN single point with electric field gradients, 2 runs (12 atoms, spin-polarised, 800 eV cutoff): 56 s (648 k-points) and 3.5 min (1,152 k-points) on 16 vCPUs.", "r²SCAN single point (12 atoms, 648 k-points, spin-polarised): 62 s on 16 vCPUs (Intel Xeon).", "Together these used 87 vCPU-minutes."]}}